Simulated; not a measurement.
{"material": "amorphous In₈₀Ga₂₀ oxide", "nominal_atomic_percent": {"Ga": 8.0, "In": 32.0, "O": 60.0}, "how_its_cells_were_made": "The learned potential PET-MAD-S 1.6 cooled 6 melts of about 100 atoms (starting temperature 3200 to 4000 K) at 71 to 680 K/ps, with its pressure corrected to DFT's, to 45% of their starting temperature, and then to 300 K in a few ps. VASP, in r²SCAN+rVV10 without spin, then relaxed each glass's atoms and volume at 0 K. Springs kept the hot anions from pairing. So fast a quench leaves more disorder than a real glass has, and the composition may really crystallise or unmix.", "cell": "Number 5 of 6. One cell's values scatter about the glass's.", "atoms_in_the_cell": {"Ga": 8, "In": 32, "O": 60}, "structure": {"method": "A learned potential's quench, last relaxed in r²SCAN+rVV10 by our DFT code.", "cubic_cell_side_angstrom": 10.88, "positions_angstrom": {"Ga": [[2.34, 2.87, 4.64], [0.84, 7.79, 10.29], [2.71, 10.0, 8.61], [4.36, 5.46, 4.51], [9.22, 0.08, 4.05], [7.82, 1.9, 6.37], [0.21, 6.41, 2.73], [9.7, 6.65, 7.51]], "In": [[4.18, 8.65, 6.31], [1.07, 5.24, 6.1], [9.54, 3.53, 4.6], [0.82, 4.75, 9.35], [0.76, 1.66, 7.01], [3.06, 8.05, 3.25], [6.32, 3.47, 3.4], [0.64, 9.05, 6.47], [5.55, 0.93, 8.67], [8.84, 3.57, 8.5], [8.85, 8.67, 1.75], [4.44, 0.86, 5.55], [3.77, 1.68, 2.29], [6.68, 5.78, 7.0], [0.48, 10.45, 0.69], [2.74, 2.21, 10.09], [5.69, 3.95, 10.26], [4.0, 3.93, 7.2], [5.98, 6.68, 1.35], [7.68, 8.98, 6.43], [3.91, 9.74, 0.56], [3.13, 4.91, 1.39], [0.73, 2.77, 1.64], [8.67, 6.61, 4.07], [8.67, 4.05, 1.41], [7.58, 0.95, 0.49], [1.26, 10.46, 3.76], [3.64, 6.65, 9.14], [9.45, 10.64, 8.62], [6.46, 8.85, 9.36], [8.84, 6.3, 10.43], [6.17, 9.62, 3.12]], "O": [[7.39, 10.3, 8.06], [4.84, 2.32, 4.03], [6.03, 7.93, 7.32], [2.43, 5.2, 7.89], [2.18, 9.53, 2.04], [2.98, 2.24, 6.36], [10.58, 5.37, 4.26], [9.76, 5.93, 1.51], [9.91, 2.87, 2.58], [4.55, 5.7, 0.09], [10.7, 10.77, 5.33], [2.84, 4.65, 5.16], [2.35, 3.37, 2.82], [10.16, 7.93, 3.32], [4.43, 2.74, 8.89], [8.41, 1.68, 4.62], [0.58, 3.0, 5.4], [5.21, 5.29, 8.42], [7.98, 4.65, 3.56], [10.46, 4.76, 7.55], [10.47, 8.56, 0.51], [1.66, 3.9, 0.21], [1.15, 2.62, 8.8], [7.55, 7.92, 0.02], [7.12, 2.63, 1.63], [4.54, 8.39, 9.93], [4.26, 7.23, 4.77], [8.18, 5.86, 8.47], [1.82, 1.18, 0.95], [7.18, 5.18, 0.42], [6.09, 1.58, 6.72], [0.22, 7.08, 6.35], [8.25, 6.89, 6.05], [2.64, 1.06, 4.06], [5.51, 4.64, 5.7], [7.99, 9.69, 4.56], [4.12, 10.56, 7.36], [4.75, 8.26, 2.0], [3.57, 0.29, 9.83], [4.96, 5.12, 2.8], [9.56, 0.38, 10.57], [9.7, 4.16, 10.32], [9.57, 8.84, 7.54], [7.28, 7.59, 2.81], [8.13, 3.74, 6.45], [1.75, 9.37, 10.16], [7.19, 2.52, 9.55], [2.02, 6.36, 2.56], [4.21, 3.0, 0.71], [5.14, 9.9, 4.88], [1.02, 10.64, 7.85], [7.83, 10.44, 2.08], [4.92, 0.06, 1.94], [10.53, 6.82, 9.26], [6.18, 10.71, 10.35], [9.37, 1.58, 7.52], [10.45, 10.88, 2.62], [1.98, 6.4, 10.44], [2.2, 9.03, 4.99], [2.7, 8.26, 7.78]]}}, "density": {"method": "The volume that VASP's r²SCAN+rVV10 gave after the learned potential's quench.", "known_error": "It was 4% from the measured density (root mean square) in 45 oxide glasses and dense films.", "g_per_cm3": 6.69}, "thermal_conductivity": {"method": "Calculated by the harmonic theory of Allen and Feldman, in r²SCAN+rVV10 without spin, by our plane-wave PAW DFT code. That relaxed the cell's atoms again at its volume, to 0.003 eV/Å, and found its force constants by perturbation theory, at 500 eV and Γ. They were interpolated to 4×4×4 wavevectors, with the long-ranged forces of the Born charges. A mode's diffusivity sums its couplings to the others by the heat flux, and we gave that sum's delta function a Gaussian's standard deviation of 1 meV, which is four spacings of the lower half of the modes. The modes have Bose–Einstein statistics, and the structure is frozen at every temperature. Anharmonicity, the long free paths of sound waves, any electrons' heat and a film's interfaces are left out.", "known_error": "It usually reads low, and it failed its check on films. For about 55 bulk oxide glasses at room temperature, it gave a median 0.8 of the measured value, and 0.65 to 1.1 for eight in ten. About a quarter of those were measured as diffusivities, which we multiplied by our own heat capacities. For 19 oxide and nitride films the median was 0.8 too, but that range was 0.5 to 1.6, and it predicted the changes between one laboratory's films no better than assuming none. In–Zn and In–Ga–Zn oxides read 0.45 to 0.75, and no oxide of Hf or Zr could be checked. Other temperatures are nearly unchecked, and the cold values can be much lower still, as Si₃N₄'s was at 100 K.", "at_300_k_w_per_m_k": 0.8, "along_x_y_and_z_at_300_k_w_per_m_k": [0.81, 0.765, 0.826], "by_temperature_w_per_m_k": {"100 K": 0.453, "150 K": 0.594, "200 K": 0.691, "250 K": 0.756, "300 K": 0.8, "400 K": 0.854, "500 K": 0.882, "600 K": 0.899}}, "dielectric_response": {"method": "Perturbation theory in r²SCAN+rVV10 by our DFT code, on a shifted 2×2×2 mesh, with the ions' part from the harmonic modes at Γ. One soft mode can dominate that part in a cell.", "known_error": "These weren't themselves checked against measurements. In 356 oxide cells both constants were a median 2% above those of a method in VASP, whose static constant erred by about 25% against measured oxides. That one was 1.6 to 1.8 times too high for five of nine films with much La or Zr, and only 0.4 to 0.6 of the four highest measured constants, those of Nb₂O₅, SrTa₂O₆, LaLuO₃ and a bismuth borate.", "electronic_dielectric_constant": 4.37, "static_dielectric_constant": 21.2, "mean_born_charges_e": {"Ga": 2.97, "In": 3.27, "O": -2.14}}, "notes_on_the_results": {"remarks": ["1 of the 6 melts showed Bragg peaks at first, and ended amorphous only when cooled again, faster."]}, "run_times": ["r²SCAN+rVV10 relaxation, perturbation theory with a field and Allen–Feldman sums in our DFT code (100 atoms): 791 s on 16 vCPUs (AMD EPYC)."]}